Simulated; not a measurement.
{"property": "adsorption energy", "adsorbate": "C2H6", "adsorbate_name": "ethane", "adsorbate_formula": "C2H6", "surface": "bare hexagonal La₂O₃(0001)", "series": ["Adsorption of C2H6 on bare oxides, changing the oxide"], "definition": "The energy of the slab with one adsorbate, less those of the relaxed clean slab and the free adsorbate, so that a negative one means binding. It has no zero-point, thermal or spin–orbit term.", "method": "Plane-wave PAW DFT, with a dipole correction and Gaussian smearing of 0.01 eV, extrapolated to none. r²SCAN+rVV10 relaxed the slabs at a cutoff of 570 eV with the Γ point. rev-vdW-DF2, RPBE-D3, HSE06-D3 and ωB97M-V are self-consistent single points on those structures, at 510 eV (570 for ωB97M-V). D3 is the dftd3 library's, with zero damping for RPBE and Becke–Johnson damping for HSE06. The free adsorbate is in a box, at Γ. The DFT code's cutoffs are the middle of a smooth edge, and its single points have its search for lower electronic states. The slab's runs have no spin, and that with the adsorbate was tested for a magnetic state.", "slab": "The slab was cut from the bulk crystal, with 2 layers of five planes, of which the lowest is held. Its back is bare and relaxed. Its cell has 54 O and 36 La, and one adsorbate on one side, which is 0.83 per nm².", "search": "The learned potential PET-MAD with D3 proposed poses from 80 starts and 48 further moves. DFT took a few steps in 10 trials, and went on to relax 4. The search was for the whole molecule, and didn't look for its reactions, whose products may lie much lower. Starts were put in contact, so a barrier may lie between the gas and a structure here.", "known_errors": "Against 25 measured energies of small molecules on bare MgO, TiO₂ and ZnO, r²SCAN+rVV10 passed our check. It missed them by 0.12 eV on average (20% of their mean), always binding too strongly, and changes between like cases by 0.08 eV (23%). The other methods' errors in the energies were 9% in rev-vdW-DF2, 17% in RPBE-D3, 24% in HSE06-D3 and 19% in ωB97M-V. In 76 adsorptions of molecules on silicon and, less often, its oxide and nitride, mostly weak ones, the mean differences from our values corrected to CCSD(T) were 8% (0.05 eV) for r²SCAN+rVV10, 10% for rev-vdW-DF2, 12% for ωB97M-V, 15% for RPBE-D3 and 17% for HSE06-D3. In 70 random cases, two searches that were at least as thorough as this one differed by over 0.05 eV in five (by up to 1.2 eV, or about 50%), and in a sixth only one of them found a minimum with the molecule whole. So a lower structure is missed in a few per cent or more. In 25 cases, 1.3 to 2 times the area moved the energy by 0.02 eV on average (1%), and 0.19 at most. In 27 cases on nine crystalline faces, a slab half as thick again moved it by 0.01 eV on average (1%) and 0.08 at most, but on rutile TiO₂(110) the thickness moved it by up to 0.3 eV (12%).", "adsorption_energy_eV": {"r²SCAN+rVV10": -0.29, "rev-vdW-DF2": -0.22, "RPBE-D3": -0.25, "HSE06-D3": -0.36, "ωB97M-V": -0.3}, "agreement": "The 5 functionals agree on the sign. They span 0.14 eV, or 48% of r²SCAN+rVV10's value.", "in_r²SCAN+rVV10": {"geometry": {"about": "A bond here is a distance within 0.4 Å of the sum of two covalent radii, or 0.3 Å with H, and a partial one within about 0.7 Å.", "binding": "Its C is near enough to the surface's La for a long or partial bond.", "bonds_to_the_surface": {"adsorbate C (which had bonds to 1 C and 3 H) to surface La (which had bonds to 6 O)": {"ang": [3.34], "bond_index_ICOBI": [null]}}, "height_of_its_lowest_C_over_the_outermost_O_ang": 2.74, "its_most_changed_bonds_free_and_adsorbed_ang": {"C–H": [[1.091, 1.095], [1.091, 1.095], [1.091, 1.094], [1.091, 1.092]], "C–C": [[1.522, 1.521]]}, "largest_move_in_the_slab_but_for_H_ang": {"O": 0.03}, "shortest_distance_to_its_periodic_images_ang": 9.09}, "parts_of_the_energy_eV": {"straining_the_slab": 0.0, "straining_the_adsorbate": 0.0, "joining_the_two_in_those_shapes": -0.29}, "rVV10's_term_within_the_whole_eV": -0.17, "bader_charges_e": {"net_on_the_adsorbate's_atoms": -0.02, "at_its_closest_bonds_before_and_after": {"adsorbate C (which had bonds to 1 C and 3 H)": [0.06, 0.03], "surface La (which had bonds to 6 O)": [2.09, 2.08]}}, "dipole_of_the_free_adsorbate_debye": 0.0, "shift_of_the_vacuum_level_on_adsorption_eV": -0.13, "other_relaxed_structures": [{"binding": "Its H is near enough to the surface's La for a long or partial bond.", "closest_bonds": ["adsorbate H (which had bonds to 1 C) to surface La (which had bonds to 6 O), 2.87 Å"], "energy_from_the_same_zero_eV": -0.26}], "structure": {"about": "In Å, from the slab's nearest atom, with z along the outward normal.", "cell_ang": [[11.786, 0.0, 0.0], [-5.893, 10.207, 0.0], [0.0, 0.0, 31.0]], "adsorbate": ["C -0.35 -2.07 2.91", "C -1.66 -1.32 2.76", "H -0.49 -3.01 3.46", "H 0.39 -1.48 3.45", "H 0.08 -2.33 1.94", "H -2.10 -1.06 3.73", "H -2.40 -1.93 2.23", "H -1.51 -0.38 2.22"], "nearest_atoms_of_the_slab": ["O 0.00 0.00 0.00", "O -1.98 -3.43 0.00", "O 1.96 -3.41 0.03", "La -1.98 -1.14 -0.56", "O -3.94 -0.01 0.02", "La 1.96 -1.14 -0.58", "La -0.01 -4.55 -0.58", "O 0.00 -2.28 -2.08", "La -0.01 2.27 -0.59", "La -3.94 -4.55 -0.59"]}}, "orbital_levels_from_the_vacuum_eV": {"about": "A thin slab's edges differ from a thick crystal's, and may be those of either face. An empty level within 1.2 eV of the vacuum is left out.", "r²SCAN+rVV10": {"clean_slab_over_the_whole_zone": {"highest_filled": -5.74, "lowest_empty": -1.34}, "free_adsorbate": {"highest_filled": -8.42}, "clean_slab_on_the_mesh": {"highest_filled": -5.81, "lowest_empty": -1.34}, "with_the_adsorbate_on_the_mesh": {"highest_filled": -5.68, "lowest_empty": -1.21, "shares_of_those_on_the_adsorbate": [0.0, 0.0]}}, "HSE06": {"clean_slab_over_the_whole_zone": {"highest_filled": -6.36}, "free_adsorbate": {"highest_filled": -9.18}, "clean_slab_on_the_mesh": {"highest_filled": -6.44}, "with_the_adsorbate_on_the_mesh": {"highest_filled": -6.32, "shares_of_those_on_the_adsorbate": [0.0]}}}, "runs_below": "They are those on the slab with its adsorbate, and any that ran out of memory. The references' had like inputs, and are left out with their warnings. The first steps were stopped after six on purpose, which the DFT code can call a failure.", "run_times": ["search for poses with the learned potential PET-MAD-S 1.6.0 and D3 (98 atoms): 1,166 s on 16 vCPUs (AMD EPYC).", "r²SCAN+rVV10 first steps from several poses in the DFT code, 3 runs (98 atoms): 537 to 644 s each on 8 vCPUs (AMD EPYC, Intel Xeon).", "r²SCAN+rVV10 relaxation, 3 runs (98 atoms): 93 to 334 s each on 8 vCPUs (Intel Xeon).", "r²SCAN+rVV10 single point, 2 runs (98 atoms): 168 to 267 s each on 8 vCPUs (AMD EPYC).", "rev-vdW-DF2 and RPBE single points (98 atoms): 59 s on 8 vCPUs (AMD EPYC).", "HSE06 single point (98 atoms): 424 s on 8 vCPUs (AMD EPYC).", "run in the DFT code that needed more memory: 1,122 s on 8 vCPUs (Intel Xeon).", "ωB97M-V single point (98 atoms): 1,137 s on 16 vCPUs (Intel Xeon)."]}